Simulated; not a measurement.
{"formula": "Sn3GeSe4", "space_group": "Pm", "property": "Bader charges", "method": {"name": "r²SCAN+rVV10, with Bader's analysis of the density", "program": "our DFT code", "known_error": "In our tests on over 100 crystals, our DFT code's and VASP's mean charges of an element differed by 0.01 e in the median, and by about 0.3 e at most, in perchlorates, where our DFT code's match a calculation with all the electrons."}, "notes": ["Sites are numbered by element in the order of the structure's list, and are given only where an element's atoms differ by 0.05 e or more.", "A Bader charge is not an oxidation state: in a salt it's usually smaller, and in an alloy it also counts how the atoms share the space.", "Our own script averages the atoms' charges, and gives any maximum of the density on a bond between two like atoms of a non-metal or metalloid to those atoms.", "The values leave out spin–orbit coupling."], "caution": "The crystal's structure or ground state is in some doubt; see the notes after the results.", "structure": {"cell": {"a": 4.579, "b": 4.039, "c": 11.367, "beta": 90.19}, "sites": [["Sn", "1a", 0, 0, 0], ["Sn", "1a", 0.2706, 0, 0.4906], ["Sn", "1b", 0.4959, 0.5, 0.7297], ["Ge", "1b", 0.7556, 0.5, 0.2351], ["Se", "1a", 0.3972, 0, 0.2528], ["Se", "1a", 0.8991, 0, 0.7574], ["Se", "1b", 0.4025, 0.5, 0.9668], ["Se", "1b", 0.8691, 0.5, 0.4547]], "relaxed_in": "r²SCAN+rVV10", "starting_structure": "a calculated one from the Open Quantum Materials Database"}, "values": {"mean_charges_e": {"Sn": 0.88, "Ge": 0.66, "Se": -0.83}, "charges_of_unlike_sites_e": {"Se1": -0.75, "Se2": -0.88, "Se3": -0.86, "Se4": -0.82}, "mean_basin_volumes_Å3": {"Sn": 23.9, "Ge": 20.7, "Se": 29.4}}, "ground_state": {"method": "r²SCAN+rVV10", "program": "our DFT code", "energy_above_hull_meV_per_atom": 14, "magnetic_order": "none"}, "notes_on_the_results": {"notes": ["The remaining notes are on the crystal's structure and ground state.", "At its size, the gap in r²SCAN+rVV10 is typically 20 to 40% too narrow, by our tests, and can be under half the real one."]}, "run_times": {"this_property": ["Our DFT code, r²SCAN+rVV10 single point with Bader charges (8 atoms, 192 k-points): 31 s on 4 vCPUs (AMD EPYC)."]}}